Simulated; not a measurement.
{"formula": "MnVF5·2H2O", "space_group": "Imma", "property": "phonon spectrum", "method": {"name": "harmonic phonons by finite displacements in r²SCAN+U", "program": "The DFT code for the forces and phonopy 4.13 for the interpolation, with our own scripts for the force constants and sums", "known_error": "In our tests of r²SCAN on magnetic insulators, mostly with a U, the highest optical frequency at Γ, without any longitudinal shift, was typically 1% from the measured one and at worst 35% (17 crystals), and the entropy, which lacks the spins' part, up to 22% too low (4)."}, "notes": ["The force constants are from frozen waves at 6 distinct wavevectors, on a superlattice that is at least 13 Å across.", "Its magnetic state has less symmetry than its space group, as has any distortion that comes with it, which can split modes, and where it makes two kinds of one named point, the softer is listed.", "The LO–TO splitting is from Born charges and ε∞ found by perturbation theory with PBEsol+U, on the crystal as relaxed in PBEsol+U, with a U of 3.9 eV on Mn and 2.4 eV on V, so the longitudinal modes and the highest frequency are less sure than the rest.", "The optical frequencies at Γ are without the shift of the longitudinal modes.", "The sums over the modes are given whether or not the crystal survives to each temperature, and leave out anharmonicity, thermal expansion and the spins' part.", "An instability between the calculated wavevectors could be missed, as could a weak one to a uniform strain.", "The Debye temperature is that of a Debye spectrum with the same mean frequency, and can lie far from the usual one, which rests on the sound waves.", "The dispersion's lines are in the reciprocal axes of the conventional cell, and run from Γ up to the wave that doubles the primitive cell. A point with * is interpolated, which is least sure for the lowest branches, and can make a real mode imaginary. At ζ = 0 the longitudinal modes have their shift for that direction. The moments make some equivalent directions unlike. Each line is only one of those, and its indices don't say which.", "Wavevectors q are in the reciprocal axes of the conventional cell. After ≡ comes the shortest equivalent one.", "The remaining notes are on the crystal's structure and ground state.", "In our tests on five chlorides and bromides, the gap in r²SCAN with a U was up to 1.5 eV too narrow. We have tested no fluoride, whose gap may be several eV too narrow.", "r²SCAN+U can choose the wrong magnetic order, or give one to a crystal that really has none."], "caution": "The crystal's structure or ground state is in some doubt; see the notes after the results.", "structure": {"cell": {"a": 7.666, "b": 10.916, "c": 6.574}, "sites": [["Mn", "4a", 0, 0, 0], ["V", "4c", 0.25, 0.25, 0.25], ["O", "8h", 0, 0.0695, 0.6946], ["H", "16j", 0.1011, 0.0917, 0.6135], ["F", "4e", 0, 0.25, 0.3292], ["F", "16j", 0.2103, 0.1248, 0.0497]], "relaxed_in": "r²SCAN+U (U = 1.7 eV on Mn and 1 eV on V)", "starting_structure": "a calculated one from the Materials Project"}, "values": {"has_imaginary_modes": false, "highest_frequency_cm-1": 3690, "optical_frequencies_at_gamma_cm-1": [76, 82, 86, 96, 97, 112, 113, 116, 132, 136, 138, 144, 145, 164, 164, 168, 174, 176, 176, 178, 180, 181, 206, 219, 226, 250, 252, 254, 259, 265, 267, 289, 307, 310, 319, 334, 342, 359, 368, 373, 380, 417, 422, 426, 459, 475, 476, 483, 491, 493, 494, 497, 513, 544, 580, 585, 585, 589, 597, 621, 670, 671, 685, 1653, 1660, 1685, 1689, 3587, 3592, 3593, 3606, 3633, 3638, 3639, 3641], "highest_longitudinal_frequency_at_gamma_cm-1": 3690, "frequencies_at_zone_boundary_cm-1": {"q = (0, 0, 1) ≡ (0, 1, 0)": [40, 65, 79, 84, 88, 97, 100, 104, 104, 118, 119, 126, 127, 129, 132, 137, 146, 151, 173, 182, 183, 185, 194, 205, 219, 225, 228, 241, 245, 253, 255, 269, 274, 278, 280, 285, 286, 292, 298, 349, 352, 370, 381, 391, 403, 409, 424, 439, 448, 478, 481, 489, 513, 520, 539, 555, 559, 585, 585, 597, 602, 610, 664, 665, 671, 687, 1651, 1663, 1682, 1694, 3588, 3588, 3596, 3614, 3633, 3634, 3636, 3651], "q = (0, 1/2, 1/2)": [47, 70, 73, 78, 86, 87, 87, 92, 105, 107, 110, 118, 125, 137, 142, 149, 156, 167, 170, 174, 175, 181, 196, 199, 203, 222, 226, 236, 247, 251, 258, 263, 269, 277, 278, 287, 289, 306, 332, 332, 344, 394, 404, 404, 411, 415, 424, 434, 461, 469, 473, 475, 492, 507, 513, 548, 570, 579, 589, 604, 605, 607, 656, 667, 668, 673, 1652, 1665, 1686, 1692, 3587, 3589, 3599, 3620, 3634, 3634, 3639, 3644], "q = (1/2, 0, 1/2)": [57, 64, 64, 68, 85, 90, 91, 98, 103, 107, 118, 124, 135, 145, 149, 149, 152, 158, 165, 177, 181, 188, 190, 191, 206, 222, 234, 239, 245, 260, 262, 266, 272, 273, 278, 280, 292, 319, 331, 337, 354, 363, 386, 388, 404, 405, 432, 436, 438, 476, 483, 489, 496, 503, 523, 549, 586, 586, 589, 604, 623, 626, 642, 657, 660, 675, 1666, 1669, 1675, 1679, 3590, 3592, 3597, 3597, 3634, 3641, 3642, 3660], "q = (1/2, 1/2, 0)": [64, 64, 71, 71, 79, 79, 99, 99, 112, 112, 121, 121, 133, 133, 146, 146, 156, 156, 170, 170, 181, 181, 191, 191, 214, 214, 241, 241, 250, 250, 260, 260, 274, 274, 279, 279, 306, 306, 350, 350, 356, 356, 382, 382, 404, 404, 438, 438, 468, 468, 483, 483, 498, 498, 522, 522, 589, 589, 595, 595, 636, 636, 650, 650, 665, 665, 1667, 1667, 1676, 1676, 3589, 3589, 3598, 3598, 3636, 3636, 3656, 3656]}, "dispersion_cm-1": {"(ζ, 0, 0)": {"ζ = 0": [0, 0, 0, 76, 82, 86, 96, 97, 112, 115, 116, 132, 136, 138, 144, 145, 164, 164, 168, 175, 175, 178, 180, 181, 189, 206, 219, 226, 250, 252, 254, 263, 265, 267, 289, 307, 310, 319, 334, 359, 368, 369, 373, 380, 417, 422, 426, 459, 475, 476, 483, 493, 493, 495, 497, 544, 556, 580, 585, 586, 597, 621, 645, 670, 671, 685, 1653, 1660, 1685, 1689, 3587, 3592, 3593, 3606, 3633, 3639, 3641, 3690], "ζ = 1/2*": [57, 59, 64, 69, 76, 90, 98, 103, 112, 114, 120, 127, 130, 132, 134, 151, 158, 162, 171, 177, 178, 186, 187, 191, 203, 225, 228, 235, 244, 249, 265, 271, 271, 277, 279, 289, 295, 311, 345, 352, 354, 362, 382, 384, 385, 409, 432, 432, 453, 479, 484, 491, 496, 514, 518, 524, 576, 596, 600, 602, 620, 634, 641, 652, 665, 677, 1667, 1668, 1675, 1677, 3587, 3591, 3595, 3599, 3634, 3641, 3641, 3671], "ζ = 1": [40, 65, 79, 84, 88, 97, 100, 104, 104, 118, 119, 126, 127, 129, 132, 137, 146, 151, 173, 182, 183, 185, 194, 205, 219, 225, 228, 241, 245, 253, 255, 269, 274, 278, 280, 285, 286, 292, 298, 349, 352, 370, 381, 391, 403, 409, 424, 439, 448, 478, 481, 489, 513, 520, 539, 555, 559, 585, 585, 597, 602, 610, 664, 665, 671, 687, 1651, 1663, 1682, 1694, 3588, 3588, 3596, 3614, 3633, 3634, 3636, 3651]}, "(0, ζ, 0)": {"ζ = 0": [0, 0, 0, 76, 82, 91, 97, 97, 112, 113, 116, 132, 136, 138, 144, 145, 164, 168, 173, 175, 175, 178, 180, 181, 196, 206, 219, 226, 250, 252, 255, 259, 265, 267, 289, 307, 310, 319, 334, 342, 359, 373, 380, 382, 417, 426, 452, 459, 475, 476, 483, 491, 493, 497, 513, 544, 580, 585, 585, 589, 597, 621, 637, 670, 671, 685, 1653, 1660, 1687, 1689, 3592, 3593, 3594, 3606, 3633, 3638, 3639, 3641], "ζ = 1/2*": [46, 49, 67, 68, 77, 91, 96, 108, 109, 115, 116, 125, 133, 137, 138, 143, 154, 161, 171, 175, 177, 180, 184, 200, 204, 215, 231, 234, 247, 250, 253, 255, 268, 272, 285, 300, 302, 305, 321, 341, 367, 374, 382, 382, 409, 434, 439, 441, 461, 471, 484, 485, 492, 513, 524, 546, 573, 581, 587, 600, 601, 625, 645, 667, 671, 685, 1651, 1662, 1684, 1692, 3589, 3590, 3596, 3610, 3633, 3635, 3637, 3647], "ζ = 1": [40, 65, 79, 84, 88, 97, 100, 104, 104, 118, 119, 126, 127, 129, 132, 137, 146, 151, 173, 182, 183, 185, 194, 205, 219, 225, 228, 241, 245, 253, 255, 269, 274, 278, 280, 285, 286, 292, 298, 349, 352, 370, 381, 391, 403, 409, 424, 439, 448, 478, 481, 489, 513, 520, 539, 555, 559, 585, 585, 597, 602, 610, 664, 665, 671, 687, 1651, 1663, 1682, 1694, 3588, 3588, 3596, 3614, 3633, 3634, 3636, 3651]}, "(0, 0, ζ)": {"ζ = 0": [0, 0, 0, 77, 82, 86, 96, 97, 112, 113, 116, 136, 138, 144, 145, 164, 164, 167, 168, 174, 176, 176, 180, 181, 182, 206, 219, 226, 250, 252, 254, 259, 267, 268, 289, 308, 310, 319, 334, 342, 359, 368, 378, 380, 418, 422, 426, 459, 475, 476, 486, 491, 493, 494, 513, 544, 580, 585, 585, 589, 592, 597, 621, 670, 671, 685, 1653, 1669, 1685, 1689, 3587, 3592, 3606, 3628, 3633, 3638, 3639, 3641], "ζ = 1/2*": [60, 66, 72, 72, 78, 86, 92, 93, 102, 106, 108, 129, 130, 135, 138, 151, 155, 165, 175, 176, 176, 185, 185, 199, 206, 223, 230, 233, 234, 252, 259, 263, 265, 265, 288, 298, 299, 301, 326, 332, 344, 385, 390, 404, 405, 426, 426, 431, 441, 467, 482, 490, 501, 513, 523, 540, 571, 580, 593, 600, 601, 607, 644, 668, 673, 677, 1652, 1666, 1685, 1693, 3586, 3590, 3599, 3622, 3632, 3637, 3638, 3645], "ζ = 1": [40, 65, 79, 84, 88, 97, 100, 104, 104, 118, 119, 126, 127, 129, 132, 137, 146, 151, 173, 182, 183, 185, 194, 205, 219, 225, 228, 241, 245, 253, 255, 269, 274, 278, 280, 285, 286, 292, 298, 349, 352, 370, 381, 391, 403, 409, 424, 439, 448, 478, 481, 489, 513, 520, 539, 555, 559, 585, 585, 597, 602, 610, 664, 665, 671, 687, 1651, 1663, 1682, 1694, 3588, 3588, 3596, 3614, 3633, 3634, 3636, 3651]}}, "density_of_states": {"bin_width_cm-1": 200, "percent_of_modes": [31, 26, 20, 8, 0, 0, 0, 0, 5, 0, 0, 0, 0, 0, 0, 0, 0, 4, 6]}, "mean_frequency_cm-1": 723, "mean_frequency_by_element_cm-1": {"Mn": 190, "V": 327, "O": 380, "H": 1673, "F": 285}, "debye_temperature_of_the_mean_frequency_K": 1386, "widest_gap_cm-1": 1892, "branch_groups": [{"branches": 66, "range_cm-1": [0, 687], "kinetic_energy_percent": {"F": 45, "H": 19, "O": 17}}, {"branches": 4, "range_cm-1": [1651, 1694], "kinetic_energy_percent": {"H": 93}}, {"branches": 8, "range_cm-1": [3586, 3690], "kinetic_energy_percent": {"H": 94}}], "zero_point_energy_meV_per_atom": 134.4, "vibrational_free_energy_meV_per_atom": {"50 K": 134, "100 K": 132, "200 K": 123, "298 K": 107, "600 K": 24, "1000 K": -133}, "vibrational_entropy_J_per_K_mol_atoms": {"50 K": 1.5, "100 K": 5.3, "200 K": 12.9, "298 K": 19.1, "600 K": 32.2, "1000 K": 43.0}, "isochoric_heat_capacity_J_per_K_mol_atoms": {"50 K": 3.3, "100 K": 7.9, "200 K": 14.0, "298 K": 17.0, "600 K": 20.3, "1000 K": 21.8}, "isochoric_specific_heat_at_298_K_J_per_g_K": 0.932, "mean_on_site_force_constant_N_per_m": {"Mn": 158, "V": 410, "O": 592, "H": 279, "F": 119}, "rms_displacement_along_one_axis_at_298_K_Å": {"Mn": 0.101, "V": 0.083, "O": 0.165, "H": 0.198, "F": 0.128}, "rms_displacement_along_one_axis_at_0_K_Å": {"Mn": 0.048, "V": 0.041, "O": 0.082, "H": 0.152, "F": 0.068}, "rms_displacement_by_axis_at_298_K_Å": {"Mn": {"a": 0.09, "b": 0.102, "c": 0.111}, "V": {"a": 0.071, "b": 0.081, "c": 0.096}, "O": {"a": 0.135, "b": 0.22, "c": 0.122}, "H": {"a": 0.173, "b": 0.236, "c": 0.179}, "F": {"a": 0.111, "b": 0.132, "c": 0.138}}}, "ground_state": {"method": "r²SCAN+U", "program": "dft", "energy_above_hull_meV_per_atom": 0, "magnetic_order": "antiferromagnetic", "kind_of_order_is_decided_in_this_method": false}, "notes_on_the_results": {"notes": ["The zone's boundary is listed only where a wave doubles the cell. The softest mode there has 56% of its kinetic energy on F, 23% on O and 19% on Mn.", "The forces are those of its calculated antiferromagnetic order at 0 K.", "The remaining notes are on the crystal's structure and ground state.", "The magnetic order is undecided, since the lowest states are too close to rank with confidence.", "The gap depends on the order: in r²SCAN+U and on the same k-points, another state, with a net moment of 5.0 μB per formula unit, has a gap that is 0.05 eV narrower."]}, "run_times": {"this_property": ["r²SCAN+U single point, 191 runs (spin-polarised): from 44 s (26 atoms, 128 k-points) to 4.9 min (52 atoms, 64 k-points) on 16 vCPUs, summing to 8.1 h.", "PBEsol+U single point, 3 runs (26 atoms, spin-polarised): from 11 s (45 k-points) to 29 s (144 k-points) on 16 vCPUs (AMD EPYC), summing to 55 s.", "PBEsol+U search for the lowest filling of the orbitals (26 atoms, 16 k-points, spin-polarised, light settings): 85 s on 4 vCPUs (AMD EPYC).", "PBEsol+U relaxation (26 atoms, 45 k-points, spin-polarised, 6 steps): 22 s on 16 vCPUs (AMD EPYC).", "PBEsol+U single point with band energies, 2 runs (26 atoms, 144 k-points, spin-polarised): 32 s (bands at 102 k-points) and 35 s (bands at 132 k-points) on 16 vCPUs (AMD EPYC).", "PBEsol+U DFPT permittivity and Born charges with their ground state (26 atoms, 72 k-points, further k-points of its own for the field's response, spin-polarised): 3.4 min on 16 vCPUs (AMD EPYC).", "phonopy, phonon spectrum and thermal properties from given force constants (26 atoms): 17 s on 4 vCPUs (AMD EPYC).", "phonopy, phonon density of states from given force constants (26 atoms): 8 s on 4 vCPUs (AMD EPYC).", "phonopy, phonon dispersion from given force constants (26 atoms): 2 s on 4 vCPUs (AMD EPYC).", "Together these used 131 vCPU-hours."]}}